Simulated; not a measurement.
{"formula": "SrLa2MgCo", "space_group": "P4/mmm", "property": "magnetic ground state among collinear orders", "method": {"name": "r²SCAN", "program": "dft", "known_error": "On metals of V to Ni other than oxides and halides in our tests, it told rightly whether a magnet has a net moment or is an antiferromagnet in 82 of 96, made strong magnets' net moments 14% too large on average, and gave moments to 13 of 22 that have no magnetic order. Its competing phases and elements may have used any of our builds. Put on one zero, their energies agreed within 0.13 meV per atom in nine of ten, but about one magnetic run in fifty ended in another state."}, "notes": ["r²SCAN puts the magnetic metals Cr, Fe and Co too low in energy beside many of their compounds, so one that has been made can seem unstable, most of all where that element is among its competing phases."], "structure": {"cell": {"a": 5.364, "c": 5.463}, "sites": [["Sr", "1a", 0, 0, 0], ["La", "2e", 0, 0.5, 0.5], ["Mg", "1c", 0.5, 0.5, 0], ["Co", "1d", 0.5, 0.5, 0.5]], "relaxed_in": "r²SCAN", "starting_structure": "a calculated one from the Alexandria database"}, "values": {"magnetic_order": "none", "kind_of_order_is_decided_in_this_method": true, "net_moment_μB_per_formula_unit": 0.0}, "ground_state": {"method": "r²SCAN", "program": "dft", "energy_above_hull_meV_per_atom": 109}, "notes_on_the_results": {"notes": ["No lower state came from starting with parallel or opposed spins."]}}